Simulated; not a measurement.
{"formula": "Sr5N2Se2", "space_group": "C2/m", "property": "band gap under pressure", "method": {"name": "r²SCAN+rVV10, from cells of slightly less and more volume with the shape and atoms relaxed, at 0 K", "program": "dft", "known_error": "In our tests of r²SCAN on nine mostly stiff crystals without moments, the gap's dE/d ln V was on average 1.0 eV from the measured one and its dE/dP 7 meV per GPa, though a soft crystal's error per GPa can be many times that."}, "caution": "The crystal's structure or ground state is in some doubt; see the notes after the results.", "values": {"gap_slope_with_pressure_meV_per_GPa": 32.7, "gap_slope_with_log_volume_eV": -1.53, "least_direct_gap_slope_with_log_volume_eV": -2.71, "hydrostatic_bulk_modulus_GPa": 46.9}, "structure": {"cell": {"a": 14.124, "b": 5.053, "c": 8.008, "beta": 124.79}, "sites": [["Sr", "2a", 0, 0, 0], ["Sr", "4i", 0.1185, 0, 0.7313], ["Sr", "4i", 0.3494, 0, 0.6105], ["N", "4i", 0.1138, 0, 0.4171], ["Se", "4i", 0.3782, 0, 0.0389]], "relaxed_in": "r²SCAN+rVV10", "starting_structure": "a calculated one from the Alexandria database"}, "ground_state": {"method": "r²SCAN+rVV10", "program": "dft", "energy_above_hull_meV_per_atom": 67, "band_gap_eV": 1.0, "magnetic_order": "none"}, "notes_on_the_results": {"notes": ["With 2% less and more volume (steps of 0.02 in ln V), and the shape and atoms relaxed, the pressure changes by +0.97 and −0.90 GPa, which is a bulk modulus of 46.9 GPa. Each 1% of volume changes a by 0.35%, b by −0.02% and c by 0.68%, and the angles too.", "The r²SCAN+rVV10 gap changes by +33 meV when squeezed and by −29 meV when stretched, so dE/d ln V is −1.53 eV and dE/dP is 32.7 meV per GPa.", "The least direct gap changes by +57 meV when squeezed and by −51 meV when stretched, so its dE/d ln V is −2.71 eV and its dE/dP is 57.8 meV per GPa.", "The remaining notes are on the crystal's structure and ground state.", "At its size, the gap in r²SCAN+rVV10 is typically 20 to 40% too narrow, by our tests, and can be under half the real one."]}, "run_times": {"this_property": ["r²SCAN+rVV10 relaxation in a fixed cell, 7 runs (9 atoms, 192 k-points): from 8 s (2 steps) to 16 s (4 steps) on 16 vCPUs (AMD EPYC), summing to 91 s.", "r²SCAN+rVV10 single point with band energies, 2 runs (9 atoms, 45 k-points, bands at 45 k-points): 16 s each on 4 vCPUs (AMD EPYC).", "r²SCAN+rVV10 single point with band energies (9 atoms, 96 k-points, bands at 45 k-points): 6 s on 16 vCPUs (AMD EPYC).", "Together these used 28 vCPU-minutes."]}}